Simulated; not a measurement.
{"formula": "C10H22MgN4O16P4", "space_group": "P-1", "property": "relaxed structure and formation energy", "method": {"name": "r²SCAN+rVV10", "program": "dft", "known_error": "On molecular and organic crystals with hydrogen in our tests, none with a Hubbard U, it put 14 formation energies 0.1 eV per atom below their measured enthalpies, and made volumes 5% too small, on average. Its competing phases and elements may have used any of our builds. Put on one zero, their energies agreed within 0.13 meV per atom in nine of ten, but about one magnetic run in fifty ended in another state."}, "notes": ["The hull is built from a list of measured and predicted phases of these elements, in the same method. Most of those were relaxed by a learned potential and then loosely by DFT, which in a few left the potential's cell as it was.", "The formation energy leaves out zero-point energy, which matters with so much hydrogen, and in our tests those of compounds rich in N–H bonds lay 0.06 to 0.19 eV per atom below their measured enthalpies.", "The cohesive energy is relative to free atoms, and not to free molecules.", "An organic compound can lie far above the hull and still keep, since its bonds change only over high barriers.", "The groups are judged by their atoms' distances, and leave out bonds to metals.", "A label such as N1 counts that element's sites, in the structure's order.", "The formation energy is relative to N₂ molecules, H₂ molecules, hcp Mg, graphite, black P (measured enthalpies usually start from red P or else from white P, which lies higher) and O₂ molecules.", "Our list of phases has no other structure of this formula, so none was compared.", "In a crystal of molecules, the gap in r²SCAN+rVV10 was typically 35 to 45% narrower than by G₀W₀ in our tests."], "structure": {"cell": {"a": 7.219, "b": 8.465, "c": 9.522, "alpha": 105.22, "beta": 109.98, "gamma": 97.5}, "sites": [["N", "2i", 0.1514, 0.9174, 0.4109], ["N", "2i", 0.2481, 0.846, 0.6209], ["H", "2i", 0.0078, 0.6259, 0.5426], ["H", "2i", 0.0197, 0.6834, 0.9872], ["H", "2i", 0.1117, 0.2889, 0.7318], ["H", "2i", 0.149, 0.9871, 0.3352], ["H", "2i", 0.2499, 0.7643, 0.0329], ["H", "2i", 0.2666, 0.8187, 0.8326], ["H", "2i", 0.3254, 0.5433, 0.3882], ["H", "2i", 0.3509, 0.5346, 0.0329], ["H", "2i", 0.3908, 0.453, 0.6429], ["H", "2i", 0.4163, 0.072, 0.6144], ["H", "2i", 0.4759, 0.9622, 0.8432], ["Mg", "1a", 0, 0, 0], ["C", "2i", 0.014, 0.7718, 0.3802], ["C", "2i", 0.0738, 0.7273, 0.5131], ["C", "2i", 0.2918, 0.961, 0.557], ["C", "2i", 0.3704, 0.8393, 0.7752], ["C", "2i", 0.4852, 0.6987, 0.7705], ["P", "2i", 0.3403, 0.2833, 0.332], ["P", "2i", 0.3738, 0.2734, 0.0174], ["O", "2i", 0.1173, 0.7894, 0.0202], ["O", "2i", 0.181, 0.1196, 0.2378], ["O", "2i", 0.217, 0.1088, 0.9422], ["O", "2i", 0.23, 0.4314, 0.3197], ["O", "2i", 0.2623, 0.4214, 0.0149], ["O", "2i", 0.3389, 0.5404, 0.6975], ["O", "2i", 0.463, 0.3045, 0.5029], ["O", "2i", 0.4719, 0.7091, 0.0562]], "relaxed_in": "r²SCAN+rVV10", "before_relaxation": {"source": "a measured one from the Crystallography Open Database", "space_group": "P-1", "cell": {"a": 7.468, "b": 8.439, "c": 9.819, "alpha": 105.11, "beta": 111.98, "gamma": 97.04}, "sites": [["N", "2i", 0.1445, 0.9114, 0.4051], ["N", "2i", 0.2486, 0.8477, 0.6151], ["H", "2i", 0.0094, 0.6404, 0.529], ["H", "2i", 0.0337, 0.6917, 0.9419], ["H", "2i", 0.1036, 0.2878, 0.7118], ["H", "2i", 0.131, 0.9612, 0.339], ["H", "2i", 0.2337, 0.7882, 0.0143], ["H", "2i", 0.2916, 0.8304, 0.8242], ["H", "2i", 0.2937, 0.5197, 0.3897], ["H", "2i", 0.3524, 0.5157, 0.0282], ["H", "2i", 0.3644, 0.4643, 0.6306], ["H", "2i", 0.397, 0.0499, 0.5948], ["H", "2i", 0.4703, 0.9538, 0.8293], ["Mg", "1a", 0, 0, 0], ["C", "2i", 0.0102, 0.7702, 0.3796], ["C", "2i", 0.0727, 0.7299, 0.5115], ["C", "2i", 0.2879, 0.957, 0.5488], ["C", "2i", 0.3747, 0.845, 0.7703], ["C", "2i", 0.489, 0.7043, 0.7685], ["P", "2i", 0.344, 0.2776, 0.3294], ["P", "2i", 0.3731, 0.2736, 0.0235], ["O", "2i", 0.1158, 0.7844, 0.0064], ["O", "2i", 0.1884, 0.1136, 0.2363], ["O", "2i", 0.21, 0.1141, 0.9471], ["O", "2i", 0.2364, 0.4263, 0.3152], ["O", "2i", 0.2766, 0.4291, 0.0241], ["O", "2i", 0.3427, 0.5437, 0.6915], ["O", "2i", 0.4663, 0.3001, 0.4979], ["O", "2i", 0.4782, 0.7156, 0.0458]]}}, "values": {"formation_energy_eV_per_atom": -0.963, "energy_above_hull_meV_per_atom": 192, "cohesive_energy_eV_per_atom": 4.63, "band_gap_eV": 4.67, "gap_is_direct": true, "least_direct_gap_eV": 4.67, "density_g_per_cm3": 1.95, "volume_Å3_per_atom": 8.98, "magnetic_order": "none", "covalent_groups_of_non_metals_per_formula_unit": {"C5H9N2O7P2": 2, "H2O": 2}, "dimensions_of_bonding": 0, "is_polar": false, "nearest_neighbours_Å": {"H–O": 0.97, "N–H": 1.04, "H–C": 1.07, "N–C": 1.33, "C–O": 1.43, "P–O": 1.5, "Mg–O": 2.02}, "neighbours": {"N1": "1 H at 1.04 Å and 2 C at 1.33 and 1.37 Å (C–N–C 109°)", "N2": "3 C (1 at 1.33, 1 at 1.38 and 1 at 1.45 Å)", "H1, H3, H6, H10 and H11": "1 C at 1.07 to 1.09 Å", "H2": "1 O at 0.97 Å, facing 1 O at 2.10 Å (O–H···O 143°)", "H4": "1 N at 1.04 Å, facing 1 O at 1.67 Å (N–H···O 171°)", "H5, H7 and H8": "1 O at 0.98 to 1.02 Å, facing 1 O at 1.53 to 1.69 Å (O–H···O 162 to 176°)", "H9": "1 O at 0.98 Å, facing 1 O at 1.84 Å (O–H···O 167°)", "Mg": "6 O (2 at 2.02, 2 at 2.07 and 2 at 2.10 Å) [MgO₆ octahedron, angles 85 to 95°]", "C1 and C2": "1 H at 1.07 Å, 1 C at 1.36 Å and 1 N at 1.37 to 1.38 Å (C–C–N 107°)", "C3": "1 H at 1.08 Å and 2 N at 1.33 Å (N–C–N 108°)", "C4": "2 H at 1.09 Å (108° apart), 1 N at 1.45 Å and 1 C at 1.54 Å (N–C–C 115°)", "C5": "1 O at 1.43 Å, 1 C at 1.54 Å (O–C–C 108°) and 2 P at 1.85 and 1.86 Å", "P1 and P2": "3 O at 1.50 to 1.58 Å and 1 C at 1.85 to 1.86 Å", "O1": "2 H at 0.97 and 0.98 Å (108° apart) and 1 Mg at 2.10 Å", "O2 and O3": "1 P at 1.50 to 1.51 Å and 1 Mg at 2.02 to 2.07 Å", "O4 and O5": "1 H at 1.00 to 1.02 Å and 1 P at 1.58 Å", "O6": "1 H at 0.98 Å and 1 C at 1.43 Å", "O7 and O8": "1 P at 1.51 to 1.52 Å"}, "lowest_mixture_of_other_formulas": [{"formula": "NH4H2PO4", "space_group": "Fdd2", "share_of_atoms": 0.481, "formation_energy_eV_per_atom": -1.296, "structure_is_from": "the Materials Project"}, {"formula": "(NH4)2HPO4", "space_group": "P2_1/c", "share_of_atoms": 0.241, "formation_energy_eV_per_atom": -1.097, "structure_is_from": "the Materials Project"}, {"formula": "C", "share_of_atoms": 0.175}, {"formula": "Mg7(HPO4)4(PO4)2", "space_group": "P-1", "share_of_atoms": 0.103, "formation_energy_eV_per_atom": -2.602, "structure_is_from": "the Materials Project"}], "energy_above_that_mixture_meV_per_atom": 192}, "measured": ["Measured at 294 K: a = 7.468 Å, b = 8.439 Å, c = 9.819 Å, α = 105.11°, β = 111.98° and γ = 97.04° (Freire et al., Acta Crystallographica C, 2010; COD 2017671). The relaxed volume is 4.7% smaller. In the measured cell, the relaxed fractional coordinates put every atom but H within 0.15 Å of its measured place, and every H within 0.52 Å. A measured place of H is often rough, above all where it was found with X-rays, which hardly see H and put it too near the atom that it is bonded to.", "Measured: volume 9.42 Å³/atom (294 K, diffraction)."], "notes_on_the_results": {"notes": ["DFT reaches this structure both by itself and after a learned potential has taken the relaxation's first steps. No distortion of lower symmetry was looked for, except any that an order of spins or orbitals brings, so the crystal may be unstable against one.", "Through its 6 O, Mg shares corners with 4 P. Through its 3 O, each P shares a corner with 1 Mg. That count leaves out N and C.", "The strongest bonds, judged by their lengths, form separate MgC₁₀P₄O₁₆N₄H₂₂ groups, and the shortest contact between those is H–O at 1.53 Å. Between atoms other than H it is O–O at 2.55 Å.", "No moments survive from a start with parallel spins.", "The band gap is direct, at Γ. The valence bands are as high at a point near k = (−0.19, 0.11, 0.23), to within 0.01 eV. The conduction bands are as low at the zone-boundary point k = (0, 0.5, 0), to within 0.01 eV. Here k is in the reciprocal axes of the conventional cell."]}, "run_times": {"relaxation_and_ground_state": ["The learned potential PET-MAD, first guess at the structure, which DFT may not use (57 atoms): 37 s on 4 vCPUs (AMD EPYC).", "r²SCAN+rVV10 single point, 2 runs (57 atoms, 18 k-points, spin-polarised): 9 to 35 s each on 16 vCPUs.", "r²SCAN+rVV10 relaxation, 3 runs (57 atoms): from 22 s (80 k-points, 2 steps) to 28 s (18 k-points, 16 steps) on 16 vCPUs (AMD EPYC), summing to 76 s.", "r²SCAN+rVV10 single point with band energies, 2 runs (57 atoms, 36 k-points): 13 s (bands at 30 k-points) and 47 s (bands at 85 k-points) on 16 vCPUs.", "Together these used 50 vCPU-minutes."]}}